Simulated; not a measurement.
{"defect": "Cl in place of O", "place": "1.6 Å from the electrode's outer plane at interface 2", "stack": "orthorhombic Hf₀.₅Zr₀.₅O₂ between TiN(111) electrodes with 5.6 more O per nm²", "series": ["Cl in place of O, in a stack of orthorhombic Hf₀.₅Zr₀.₅O₂ between TiN(111) electrodes with 5.6 more O per nm², by its depth", "Impurities in place of O at interface 2, in a stack of orthorhombic Hf₀.₅Zr₀.₅O₂ between TiN(111) electrodes with 5.6 more O per nm², by the element", "Cl in place of O at the interface, for orthorhombic Hf₀.₅Zr₀.₅O₂ between electrodes, by the electrode"], "model": "The clean cell has 374 atoms and an area of 160 Å², with sides of 15.2 and 10.5 Å. It repeats the electrode and the oxide with no vacuum, so it's a shorted capacitor with two interfaces, whose outer planes of metal are 18.1 Å apart. The electrode is 7 atomic planes of rock-salt TiN(111), ending in Ti. It's strained by +1.6% and +1.3% in the plane, to fit the oxide, which has r²SCAN's lattice. The oxide has 9 O atoms beyond its formula for each interface. Its interior is polarised across the layers, from interface 2 towards interface 1, and its planes of Hf and Zr alternate. From interface 1 to 2, its planes of 12 cations have 20, 24, 25, 24, 24, 24 and 21 O atoms before, between and after them. The oxide's first layer at interface 1 is polarised the other way, which makes a head-to-head wall about 5 Å in, with an extra O atom. The learned potential PET-MAD annealed its faces from 2200 K, with springs that kept the electrode whole and the layers from mixing. r²SCAN took the lowest of 3 such stacks, tried 14 local disturbances on it (none of the last round lowered it by over 0.06 eV), and relaxed its atoms and period. It is one model, and a real interface has many structures. The Zr atoms at the head-to-head wall can trap electrons, which then count in the charge state of a defect beside them.", "method": "Plane-wave PAW DFT, with waves that fade out about a cutoff of 510 eV and end at 561, a shifted 2×2×1 k-mesh and 0.2 eV of Gaussian smearing, extrapolated to none. The meta-GGA r²SCAN relaxed all the atoms. The screened hybrid HSE06, the meta-GGA LAK and the GGA PBEsol are single points on its structures. Each functional's last run had a search for lower electronic states, and a free spin unless a note says otherwise. A hybrid gives the oxide the widest gap of these, and is the least suited to the metal. The learned potential PET-MAD relaxed 11 starts at this site. r²SCAN relaxed 1 of the resulting forms. Before r²SCAN's lowest form was chosen, another learned potential relaxed 64 distortions of the best so far, which gave no new form to try. The lattice is the clean stack's. Every formation energy includes r²SCAN's step to a 4×4×1 mesh, which is −0.01 eV. The oxide's band edges are its bulk's in the same functional, lined up by the potential at its inner atoms. The cell is neutral, so any charge on the defect comes from the electrodes, whose Fermi level sets it. Every value is for this cell's 6.3 × 10¹³ defects per cm², with no correction to a lone defect. Inside the oxide that density favours smaller charges, lowers a positive defect's levels and raises a negative one's. No value has vibrations or temperature.", "known_errors": "Against 10 measured barriers for electrons, in stacks with stoichiometric interfaces, HSE06 was 1.34 eV off on average (42% of their size), mostly too low. That failed our check, as it did no better between like cases than predicting no change. Against 8 measured barriers for electrons, in stacks with oxidised interfaces, HSE06 was 0.80 eV off on average (25% of their size), mostly too low. That failed our check, as it did no better between like cases than predicting no change. A defect's shift of the barrier had the measured sign in 9 of 9 cases in HSE06, as a median over sites, though 7 of those medians were under 0.1 eV. No formation energy or size of a shift was checked. Where this model's barriers differ from a real gate's, a defect inside the oxide can take another charge there, and its energy differs by about its charge times that. In r²SCAN, doubling the cell's area (at one k-point) lowered the formation energies of charged defects inside the oxide by 0.07 to 0.21 eV in HfO₂ (four cases, averaging 3.5% of their mean size) and by 0.4 to 0.5 eV in SiO₂ (three, 23%). It moved two in amorphous Al₂O₃ by −0.1 and +0.7 eV, the second of which had rebuilt the small cell's glass, and two at an interface by up to 0.06 eV. A harder search, from other random starts, agreed within 0.02 eV in 22 of 23 sampled cases, and lowered one O vacancy in a glass by 1.4 eV (23%). Both used only PET-MAD. Further starts from another learned potential lowered 5 of 50 cases by over 0.1 eV, by a median of 0.4 eV (19%) and up to 4.8, and the method says whether this case had those. No search annealed, so a lower form can still be missed, above all in a glass.", "notes": ["In LAK, r²SCAN and PBEsol the oxide's inner atoms hold a little charge at the Fermi level, in the tails of the electrode's states or in states of their own.", "The clean oxide has filled states of its own in its gap, 1.1 eV under the Fermi level in r²SCAN.", "With a free spin HSE06 makes a false magnet of this electrode (0.19 μB on its average atom), so its values here have no spin."], "conventions": "A formation energy exchanges atoms with Cl₂ molecules and O₂ molecules. Edges and peaks count from the Fermi level, and the near atoms' places from the defect, with z rising through the oxide from interface 1 to 2. The barrier runs from the Fermi level to the oxide's conduction edge. The bands' shift fades towards a far electrode because the two are shorted. The barrier's shift follows that of the bands back to the nearer interface, and a positive one raises the electrode's effective work function. A peak is one in the density of Kohn–Sham states on the oxide's atoms near the defect, between −5 and +2.8 eV, and isn't a charge transition level. An orbital of both spins that lay wholly on those atoms would count as two states.", "the_site_in_the_clean_stack_in_r²SCAN": [{"atom": "O351", "bonds_angstrom": ["Ti 2.11", "Zr 2.12", "Ti 2.14", "Ti 2.26"], "bader_charge": -1.4}], "formation_energy_eV": {"HSE06": 4.1, "LAK": 4.68, "r²SCAN": 4.28, "PBEsol": 3.8}, "electron_barrier_of_the_clean_interface_eV": {"HSE06": 0.96, "LAK": 0.74, "r²SCAN": 0.75, "PBEsol": 0.64}, "shift_of_that_barrier_eV": {"HSE06": -0.12, "LAK": -0.1, "r²SCAN": -0.1, "PBEsol": -0.08}, "agreement_of_the_functionals": {"formation_energy": "the same sign in all, with a spread of 0.88 eV, or 21% of its mean size", "shift_of_the_barrier": "the same sign in all, with a spread of 0.04 eV, or 40% of its mean size"}, "relaxed_structure": {"r²SCAN": {"bonds_angstrom": {"Cl375": {"Ti11": 2.43, "Ti12": 2.52, "Zr339": 2.53, "Ti8": 2.56, "Zr342": 2.95, "Zr338": 3.1}}, "largest_move_of_a_host_atom_angstrom": {"within 5 Å": 0.33, "beyond": 0.14}, "near_atoms_angstrom": {"Cl375": [0.0, 0.0, 0.0], "Ti11": [-0.01, -1.75, 1.69], "Ti12": [1.6, 1.03, 1.65], "Zr339": [-0.14, 2.15, -1.32], "Ti8": [-1.62, 1.13, 1.63], "O316": [1.04, 0.24, -2.57], "O325": [-1.65, 0.93, -2.11], "O355": [1.43, -2.49, 0.24], "O369": [-1.49, -2.51, 0.3], "Zr342": [2.45, -0.81, -1.43], "O368": [2.93, -0.06, 0.39], "O326": [-1.04, -1.74, -2.18], "O373": [-3.02, 0.09, 0.37], "Zr338": [-2.65, -0.81, -1.4], "N29": [-1.52, -0.71, 2.69], "N33": [1.49, -0.73, 2.72], "O366": [-1.53, 2.89, 0.19]}}}, "electrons": {"HSE06": {"oxide_edges_nearest_the_defect_in_the_clean_stack_eV": {"valence": -4.61, "conduction": 0.96}, "those_edges_as_the_layer_of_defects_shifts_them_eV": {"valence": -4.66, "conduction": 0.9}, "peaks_that_it_adds_in_that_gap": [{"eV": 0.79, "state": "empty", "states_on_the_near_atoms": 1.0, "mostly_on": ["Zr339", "Cl375", "Zr338"]}], "bader_electrons_gained_by_the_electrode": 0.52, "bader_charges": {"Cl375": -0.82, "Ti11": 1.71, "Ti12": 1.71, "Zr339": 2.64, "Ti8": 1.72, "Zr342": 2.66, "Zr338": 2.67}, "their_changes_from_the_clean_stack": {"Ti11": -0.13, "Ti12": -0.12, "Zr339": -0.07, "Ti8": -0.15, "Zr342": -0.02, "Zr338": -0.01}, "shift_of_the_oxide's_bands_eV_by_distance_from_that_interface": {"4 Å": -0.06, "7 Å": -0.08, "9 Å": -0.07, "12 Å": -0.06, "15 Å": -0.03}}, "LAK": {"oxide_edges_nearest_the_defect_in_the_clean_stack_eV": {"valence": -3.83, "conduction": 0.74}, "those_edges_as_the_layer_of_defects_shifts_them_eV": {"valence": -3.88, "conduction": 0.7}, "peaks_that_it_adds_in_that_gap": [{"eV": 0.56, "state": "empty", "states_on_the_near_atoms": 0.9, "mostly_on": ["Zr339", "Cl375", "Zr338"]}], "bader_electrons_gained_by_the_electrode": 0.49, "bader_charges": {"Cl375": -0.84, "Ti11": 1.75, "Ti12": 1.73, "Zr339": 2.63, "Ti8": 1.74, "Zr342": 2.64, "Zr338": 2.65}, "their_changes_from_the_clean_stack": {"Ti11": -0.11, "Ti12": -0.11, "Zr339": -0.07, "Ti8": -0.13, "Zr342": -0.02, "Zr338": -0.01}, "spin_on_the_near_atoms_muB": 0.0, "shift_of_the_oxide's_bands_eV_by_distance_from_that_interface": {"4 Å": -0.05, "7 Å": -0.07, "9 Å": -0.05, "12 Å": -0.04, "15 Å": -0.02}}, "r²SCAN": {"oxide_edges_nearest_the_defect_in_the_clean_stack_eV": {"valence": -3.71, "conduction": 0.75}, "those_edges_as_the_layer_of_defects_shifts_them_eV": {"valence": -3.75, "conduction": 0.7}, "peaks_that_it_adds_in_that_gap": [{"eV": 0.59, "state": "empty", "states_on_the_near_atoms": 1.0, "mostly_on": ["Zr339", "Cl375", "Zr338"]}], "bader_electrons_gained_by_the_electrode": 0.49, "bader_charges": {"Cl375": -0.82, "Ti11": 1.69, "Ti12": 1.68, "Zr339": 2.59, "Ti8": 1.69, "Zr342": 2.61, "Zr338": 2.62}, "their_changes_from_the_clean_stack": {"Ti11": -0.12, "Ti12": -0.11, "Zr339": -0.07, "Ti8": -0.13, "Zr342": -0.02, "Zr338": -0.01}, "spin_on_the_near_atoms_muB": 0.0, "shift_of_the_oxide's_bands_eV_by_distance_from_that_interface": {"4 Å": -0.05, "7 Å": -0.07, "9 Å": -0.05, "12 Å": -0.04, "15 Å": -0.02}}, "PBEsol": {"oxide_edges_nearest_the_defect_in_the_clean_stack_eV": {"valence": -3.24, "conduction": 0.64}, "those_edges_as_the_layer_of_defects_shifts_them_eV": {"valence": -3.27, "conduction": 0.6}, "peaks_that_it_adds_in_that_gap": [{"eV": 0.53, "state": "empty", "states_on_the_near_atoms": 0.9, "mostly_on": ["Zr339", "Cl375", "Zr338"]}], "bader_electrons_gained_by_the_electrode": 0.45, "bader_charges": {"Cl375": -0.79, "Ti11": 1.6, "Ti12": 1.59, "Zr339": 2.48, "Ti8": 1.6, "Zr342": 2.5, "Zr338": 2.51}, "their_changes_from_the_clean_stack": {"Ti11": -0.11, "Ti12": -0.11, "Zr339": -0.07, "Ti8": -0.12, "Zr342": -0.02, "Zr338": -0.01}, "spin_on_the_near_atoms_muB": 0.0, "shift_of_the_oxide's_bands_eV_by_distance_from_that_interface": {"4 Å": -0.04, "7 Å": -0.05, "9 Å": -0.04, "12 Å": -0.03, "15 Å": -0.01}}}, "run_times": ["search of the defect's forms with the learned potential PET-MAD (374 atoms): 272 s on 16 vCPUs (AMD EPYC).", "relaxation with r²SCAN, 2 runs (374 atoms): 123 to 888 s each on 32 vCPUs (AMD EPYC, AMD EPYC 9755).", "single point with r²SCAN, 3 runs (374 atoms): 703 to 1,581 s each on 32 vCPUs (AMD EPYC).", "relaxations with a learned potential, and not DFT (374 atoms): 18 s on one shared H100.", "single point with r²SCAN (374 atoms): 28 s on one H100.", "single point with HSE06, 2 runs (374 atoms): 148 to 2,319 s each on one H200.", "run in the DFT code that needed a larger machine (374 atoms): 2,300 s on 60 vCPUs (Intel Xeon).", "single point with HSE06 (374 atoms): 153 s on one H100.", "single point with LAK, 2 runs (374 atoms): 1,137 to 3,202 s each on 32 vCPUs (AMD EPYC, AMD EPYC 9755).", "single point with PBEsol, 2 runs (374 atoms): 508 to 672 s each on 32 vCPUs (AMD EPYC)."]}